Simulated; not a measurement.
{"formula": "TlCu3Se2", "space_group": "C2/m", "property": "refractive index and optical absorption", "method": {"name": "r²SCAN by independent particles, moved to HSE06's gap, without excitons, local fields, phonons or spin–orbit coupling", "program": "dft", "known_error": "In our tests on 54 crystals with direct gaps over 1.2 eV, it missed the refractive index measured below the gap by 3% on average, while Abbe numbers were about a quarter too high, and absorption near the edge was often only half the measured."}, "notes": ["The onsets share the error of HSE06's gap. In our tests on 80 compounds of Cu or Ag, HSE06 missed the measured gap by 0.35 eV on average, and was usually too narrow.", "Coordinates of k are in the reciprocal axes of the conventional cell.", "The remaining notes are on the crystal's structure and ground state.", "The ground state's two gaps alone don't show whether spin–orbit coupling has inverted the bands.", "r²SCAN puts Cu's and Ag's filled d levels too high, so such a compound's gap is typically 0.6 to 1.1 eV too narrow, and can close.", "With spin–orbit coupling a gap in r²SCAN is usually too narrow, unless the bands are inverted, so it needn't be nearer the real one than the gap without."], "caution": "Some of these results are doubtful; see the notes after them.", "values": {"refractive_index_at_long_wavelengths": 3.5, "electronic_permittivity": 12.3, "refractive_index_at_589_nm": 4.04, "refractive_index_at_589_nm_by_polarisation": {"along b": 3.87, "perpendicular to the bc plane": 4.0, "along c": 4.23}, "birefringence_at_long_wavelengths": 0.203, "birefringence_at_589_nm": 0.359, "abbe_number": null, "onset_of_direct_absorption_at_1_per_μm_eV": 1.09, "onset_above_band_gap_eV": 0.33, "onset_of_direct_absorption_at_10_per_μm_eV": 1.55, "direct_absorption_at_589_nm_per_μm": 21, "efficiency_of_an_ideal_solar_cell_0.5_μm_thick_by_direct_absorption_percent": 20.0}, "structure": {"cell": {"a": 14.901, "b": 3.908, "c": 8.649, "beta": 110.33}, "sites": [["Tl", "4i", 0.1386, 0, 0.0481], ["Cu", "4i", 0.057, 0, 0.4111], ["Cu", "4i", 0.3127, 0, 0.5472], ["Cu", "4i", 0.4195, 0, 0.3754], ["Se", "4i", 0.1925, 0, 0.674], ["Se", "4i", 0.4732, 0, 0.774]], "relaxed_in": "r²SCAN", "starting_structure": "a calculated one from the Materials Project"}, "ground_state": {"method": "r²SCAN", "program": "dft", "energy_above_hull_meV_per_atom": 20, "magnetic_order": "none"}, "notes_on_the_results": {"notes": ["Every transition is moved up by 0.52 eV, which makes the least direct gap 0.92 eV, as in HSE06. The band gap in HSE06 is 0.76 eV, and without phonons nothing is absorbed between the two.", "The transition across r²SCAN's least direct gap, at a point near k = (0.55, 0, 0.19), is weak: its Kane energy 2|p|²/m is 0.02 eV, as a mean over polarisations. The first transition at that point whose mean Kane energy is 1 eV or more lies 1.26 eV higher.", "Some polarisation reaches 1 per μm at 1.04 eV, and at 1.21 eV all of them do, a spread of 0.17 eV. The first polarisation lies along b and the last at 29° from c, 90° apart.", "Up to 8 eV, the mean ε₂, smoothed by 0.1 eV, has peaks of 12 at 2.5 eV, 11 at 3.3 eV and 9.6 at 5.8 eV.", "Light of 589 nm lies above the direct gap, so the index there is the real part of a complex one, which we haven't tested and which can change fast with the wavelength. The mean index doesn't rise from 656 nm to 486, where it is 3.96 and 3.55, so it has no Abbe number.", "Sunlight (AM1.5G) offers 57.1 mA/cm² above the band gap of 0.76 eV, of which a film 500 nm thick on a mirror, with no reflection at its front, absorbs 45.9 by direct transitions. With only the radiative loss of a perfect absorber with that gap, a film's efficiency would be 20.0%. That is as uncertain as the absorption near the edge.", "The shift exceeds the gap that it corrects, so the strength of the absorption near the edge is uncertain. If p, d or f levels of Tl form a band edge, spin–orbit coupling mixes them, which can brighten a weak or forbidden transition, though not one that parity forbids, and can shrink the spread between polarisations.", "Spin–orbit coupling, which is left out, narrows the least direct gap by 0.07 eV, and may move the onsets by as much."]}, "run_times": {"this_property": ["HSE06 single point with band energies, 3 runs (12 atoms, 80 k-points): from 39 s (bands at 5 k-points) to 80 s (bands at 10 k-points) on 16 vCPUs (AMD EPYC), summing to 2.8 min.", "HSE06 single point (12 atoms, 80 k-points): 1.7 min on 16 vCPUs (AMD EPYC).", "r²SCAN single point with independent-particle optics, 2 runs (12 atoms, 144 k-points): 42 s (1 k-point for the optics, 15 empty bands) and 13 min (46 empty bands, k·p interpolation between the k-points) on 4 vCPUs (AMD EPYC).", "Together these used 2.1 vCPU-hours."]}}